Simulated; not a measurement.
{"formula": "Rh2MnSn", "space_group": "Fm-3m", "property": "optical response and colour of a metal", "method": {"name": "r²SCAN", "program": "dft", "known_error": "In our tests on 21 metals, its reflectance near 633 nm missed the measured one by 4 percentage points in the median, but by 19 to 28 in copper, TiN and AuAl₂, and in an earlier test by 38 in VN."}, "notes": ["The spectrum is that of independent particles, without local fields or spin–orbit coupling. The free electrons' damping isn't calculated, but taken as 0.1 eV. The transitions between bands are smeared by 0.1 eV, and their lifetimes, which would smooth peaks and dips, are left out.", "A reflectance is a flat surface's at normal incidence, and the colour is that of its mirror reflection in daylight. They and ε are means over polarisations. The film is free-standing and has that mean ε, and the sunlight is AM1.5G. The sphere is far smaller than the wavelength, and a value for a range is a mean over photon energy. The dip is the lowest clear local minimum from 390 to 750 nm, and its place is only rough.", "These are the figures of the magnetic order that is given, and can change much with that order. The plasma energy and colour can be far off if the moments are false.", "The lowest plasmon is taken as the first energy at which ε₁ rises through zero with an ε₂ under 2, or under 5 if that zero is sharp. The strongest peak of energy loss can lie far higher.", "The remaining notes are on the crystal's structure and ground state.", "r²SCAN can give a metal moments that are too large, or that the real one lacks, and can choose the wrong order."], "structure": {"cell": {"a": 6.253}, "sites": [["Rh", "8c", 0.25, 0.25, 0.25], ["Mn", "4a", 0, 0, 0], ["Sn", "4b", 0.5, 0.5, 0.5]], "relaxed_in": "r²SCAN", "starting_structure": "a measured one from the Crystallography Open Database"}, "values": {"unscreened_plasma_energy_of_free_electrons_eV": 4.86, "lowest_plasmon_eV": 6.14, "interband_onset_eV": null, "reflectance_percent": {"450 nm": 38, "550 nm": 44, "633 nm": 46, "650 nm": 46}, "permittivity_at_633_nm": {"ε1": 2.9, "ε2": 15}, "dip_in_reflectance": {"wavelength_nm": 440, "reflectance_percent": 37}, "interband_ε2": {"0.5 eV": 29, "0.75 eV": 21, "1 eV": 15, "1.25 eV": 16, "1.5 eV": 16, "2 eV": 14, "3 eV": 11, "5 eV": 10}, "colour_CIELAB": {"L*": 72, "a*": -2, "b*": 5, "C*": 6}, "sunlight_absorbed_by_an_opaque_piece_percent": 49, "daylight_through_a_10_nm_film_percent": 31, "absorption_of_a_small_sphere_in_water_um2_per_um3": {"400 to 700 nm": 16, "700 to 1350 nm": 7.8}, "mean_interband_ε2_from_800_to_2500_nm": 18}, "ground_state": {"method": "r²SCAN", "program": "dft", "energy_above_hull_meV_per_atom": 0, "magnetic_order": "ferromagnetic"}, "notes_on_the_results": {"notes": ["The mean ε₁ first rises through zero at 1.25 eV, but with an ε₂ of 17 that is too damped to count as a plasmon. The lowest zero that is sharp, or has little loss, is the plasmon at 6.14 eV.", "Up to 8 eV, the mean ε₂ of the transitions between bands has a local peak of 15 at 4.0 eV. It is already over 1 at 0.3 eV, the lowest energy that is looked at, so no onset is given. A clear window, in which it stays under 1 just above the plasmon, is looked for only where the plasmon lies under 5 eV.", "The absorption of a small sphere of it in water has no strong, clear peak between 0.5 and 5 eV, but rises to 51 μm² per μm³ by 5 eV. The sphere's plasmon needs ε₁ near −3.5 and a small ε₂."]}, "run_times": {"this_property": ["r²SCAN single point with independent-particle optics (4 atoms, 15×15×15 k-mesh, 35 empty bands, spin-polarised): 6.5 min on 4 vCPUs (AMD EPYC)."]}}